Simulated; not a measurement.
{"series": "Responses to fields and strains: AlN with 2 Li on cation sites and 2 X on cation sites, in a cell of 48 formula units, stress-free", "what_changes": "the element X", "about": "These values are gathered from the members' own records, and the series may have further members that aren't given here. A pair of members is compared in the methods that have both. The methods disagree on it if two put it in opposite orders, each by more than any stated margin, and it's otherwise too close to tell if one is within that margin. Signs are counted likewise. A percentage is null where the mean size is within the margin. Agreement between methods doesn't show that they're right.", "quantities": [{"quantity": "the wurtzite phase's static permittivity along c", "methods_and_checks": ["DFT, for one domain at 0 K, from structures that the learned potential PET-MAD proposed. Each functional has its own relaxations. Against measurements, the static permittivity of stress-free cells in r²SCAN+rVV10 had errors of −35 to +15% (9 values) in AlN and its alloys."], "members": [{"member": "Ta", "r²SCAN+rVV10": 10.29, "r²SCAN": 10.3, "PBEsol": 11.08, "LDA": 10.81, "HSE06": 10.31}, {"member": "V", "r²SCAN+rVV10": 10.58, "r²SCAN": 10.6, "PBEsol": 11.45, "LDA": 11.16, "HSE06": 10.54}, {"member": "P", "r²SCAN+rVV10": 9.57, "r²SCAN": 9.6, "PBEsol": 10.28, "LDA": 10.01, "HSE06": 9.59}], "agreement": {"margin": 0.05, "all methods": {"on_each_member's_sign": {"agree": 3, "disagree": 0}, "on_each_pair's_order": {"agree": 3, "disagree": 0}}, "r²SCAN against r²SCAN+rVV10": {"on_each_member's_sign": {"agree": 3, "disagree": 0}, "on_each_pair's_order": {"agree": 3, "disagree": 0}, "mean_difference": 0.02, "mean_absolute_difference_as_percent_of_the_mean_size": 0.2, "mean_absolute_difference_in_changes_between_members_as_percent_of_their_mean_size": 2.0}, "PBEsol against r²SCAN+rVV10": {"on_each_member's_sign": {"agree": 3, "disagree": 0}, "on_each_pair's_order": {"agree": 3, "disagree": 0}, "mean_difference": 0.79, "mean_absolute_difference_as_percent_of_the_mean_size": 7.8, "mean_absolute_difference_in_changes_between_members_as_percent_of_their_mean_size": 15.8}, "LDA against r²SCAN+rVV10": {"on_each_member's_sign": {"agree": 3, "disagree": 0}, "on_each_pair's_order": {"agree": 3, "disagree": 0}, "mean_difference": 0.513, "mean_absolute_difference_as_percent_of_the_mean_size": 5.1, "mean_absolute_difference_in_changes_between_members_as_percent_of_their_mean_size": 13.9}, "HSE06 against r²SCAN+rVV10": {"on_each_member's_sign": {"agree": 3, "disagree": 0}, "on_each_pair's_order": {"agree": 3, "disagree": 0}, "mean_difference": 0.0, "mean_absolute_difference_as_percent_of_the_mean_size": 0.3, "mean_absolute_difference_in_changes_between_members_as_percent_of_their_mean_size": 5.9}}}, {"quantity": "the wurtzite phase's e33, in C/m²", "methods_and_checks": ["DFT, for one domain at 0 K, from structures that the learned potential PET-MAD proposed. Each functional has its own relaxations. Against measurements, the constants e of stress-free cells in r²SCAN+rVV10 had errors of −13 to +24% (14 values) in AlN and its alloys."], "members": [{"member": "Ta", "r²SCAN+rVV10": 1.76, "r²SCAN": 1.7, "PBEsol": 1.86, "LDA": 1.94, "HSE06": 1.78}, {"member": "V", "r²SCAN+rVV10": 1.62, "r²SCAN": 1.56, "PBEsol": 1.72, "LDA": 1.79, "HSE06": 1.62}, {"member": "P", "r²SCAN+rVV10": 1.51, "r²SCAN": 1.46, "PBEsol": 1.6, "LDA": 1.67, "HSE06": 1.53}], "agreement": {"margin": 0.015, "all methods": {"on_each_member's_sign": {"agree": 3, "disagree": 0}, "on_each_pair's_order": {"agree": 3, "disagree": 0}}, "r²SCAN against r²SCAN+rVV10": {"on_each_member's_sign": {"agree": 3, "disagree": 0}, "on_each_pair's_order": {"agree": 3, "disagree": 0}, "mean_difference": -0.0567, "mean_absolute_difference_as_percent_of_the_mean_size": 3.5, "mean_absolute_difference_in_changes_between_members_as_percent_of_their_mean_size": 4.0}, "PBEsol against r²SCAN+rVV10": {"on_each_member's_sign": {"agree": 3, "disagree": 0}, "on_each_pair's_order": {"agree": 3, "disagree": 0}, "mean_difference": 0.0967, "mean_absolute_difference_as_percent_of_the_mean_size": 5.9, "mean_absolute_difference_in_changes_between_members_as_percent_of_their_mean_size": 4.0}, "LDA against r²SCAN+rVV10": {"on_each_member's_sign": {"agree": 3, "disagree": 0}, "on_each_pair's_order": {"agree": 3, "disagree": 0}, "mean_difference": 0.17, "mean_absolute_difference_as_percent_of_the_mean_size": 10.4, "mean_absolute_difference_in_changes_between_members_as_percent_of_their_mean_size": 8.0}, "HSE06 against r²SCAN+rVV10": {"on_each_member's_sign": {"agree": 3, "disagree": 0}, "on_each_pair's_order": {"agree": 3, "disagree": 0}, "mean_difference": 0.0133, "mean_absolute_difference_as_percent_of_the_mean_size": 0.8, "mean_absolute_difference_in_changes_between_members_as_percent_of_their_mean_size": 8.0}}}, {"quantity": "the wurtzite phase's d33 with its plane clamped, in pm/V", "methods_and_checks": ["DFT, for one domain at 0 K, from structures that the learned potential PET-MAD proposed. Each functional has its own relaxations. Against measurements, the constants d of stress-free cells in r²SCAN+rVV10 had errors of −22 to +28% (9 values) in AlN and its alloys."], "members": [{"member": "Ta", "r²SCAN+rVV10": 5.36, "r²SCAN": 5.17, "PBEsol": 6.2, "LDA": 6.21, "HSE06": 5.5}, {"member": "V", "r²SCAN+rVV10": 4.76, "r²SCAN": 4.6, "PBEsol": 5.54, "LDA": 5.53, "HSE06": 4.79}, {"member": "P", "r²SCAN+rVV10": 4.17, "r²SCAN": 4.04, "PBEsol": 4.81, "LDA": 4.78, "HSE06": 4.27}], "agreement": {"margin": 0.05, "all methods": {"on_each_member's_sign": {"agree": 3, "disagree": 0}, "on_each_pair's_order": {"agree": 3, "disagree": 0}}, "r²SCAN against r²SCAN+rVV10": {"on_each_member's_sign": {"agree": 3, "disagree": 0}, "on_each_pair's_order": {"agree": 3, "disagree": 0}, "mean_difference": -0.16, "mean_absolute_difference_as_percent_of_the_mean_size": 3.4, "mean_absolute_difference_in_changes_between_members_as_percent_of_their_mean_size": 5.0}, "PBEsol against r²SCAN+rVV10": {"on_each_member's_sign": {"agree": 3, "disagree": 0}, "on_each_pair's_order": {"agree": 3, "disagree": 0}, "mean_difference": 0.753, "mean_absolute_difference_as_percent_of_the_mean_size": 15.8, "mean_absolute_difference_in_changes_between_members_as_percent_of_their_mean_size": 16.8}, "LDA against r²SCAN+rVV10": {"on_each_member's_sign": {"agree": 3, "disagree": 0}, "on_each_pair's_order": {"agree": 3, "disagree": 0}, "mean_difference": 0.743, "mean_absolute_difference_as_percent_of_the_mean_size": 15.6, "mean_absolute_difference_in_changes_between_members_as_percent_of_their_mean_size": 20.2}, "HSE06 against r²SCAN+rVV10": {"on_each_member's_sign": {"agree": 3, "disagree": 0}, "on_each_pair's_order": {"agree": 3, "disagree": 0}, "mean_difference": 0.09, "mean_absolute_difference_as_percent_of_the_mean_size": 1.9, "mean_absolute_difference_in_changes_between_members_as_percent_of_their_mean_size": 9.2}}}, {"quantity": "the wurtzite phase's thickness coupling kt², in %", "methods_and_checks": ["DFT, for one domain at 0 K, from structures that the learned potential PET-MAD proposed. Each functional has its own relaxations. Against measurements, the coupling of stress-free cells in r²SCAN+rVV10 had errors of −4 to +94% (7 values) in AlN and its alloys."], "members": [{"member": "Ta", "r²SCAN+rVV10": 9.4, "r²SCAN": 8.8, "PBEsol": 10.5, "LDA": 11.2, "HSE06": 9.7}, {"member": "V", "r²SCAN+rVV10": 7.6, "r²SCAN": 7.1, "PBEsol": 8.6, "LDA": 9.1, "HSE06": 7.7}, {"member": "P", "r²SCAN+rVV10": 6.9, "r²SCAN": 6.5, "PBEsol": 7.8, "LDA": 8.3, "HSE06": 7.2}], "agreement": {"margin": 0.15, "all methods": {"on_each_member's_sign": {"agree": 3, "disagree": 0}, "on_each_pair's_order": {"agree": 3, "disagree": 0}}, "r²SCAN against r²SCAN+rVV10": {"on_each_member's_sign": {"agree": 3, "disagree": 0}, "on_each_pair's_order": {"agree": 3, "disagree": 0}, "mean_difference": -0.5, "mean_absolute_difference_as_percent_of_the_mean_size": 6.3, "mean_absolute_difference_in_changes_between_members_as_percent_of_their_mean_size": 8.0}, "PBEsol against r²SCAN+rVV10": {"on_each_member's_sign": {"agree": 3, "disagree": 0}, "on_each_pair's_order": {"agree": 3, "disagree": 0}, "mean_difference": 1.0, "mean_absolute_difference_as_percent_of_the_mean_size": 12.6, "mean_absolute_difference_in_changes_between_members_as_percent_of_their_mean_size": 8.0}, "LDA against r²SCAN+rVV10": {"on_each_member's_sign": {"agree": 3, "disagree": 0}, "on_each_pair's_order": {"agree": 3, "disagree": 0}, "mean_difference": 1.57, "mean_absolute_difference_as_percent_of_the_mean_size": 19.7, "mean_absolute_difference_in_changes_between_members_as_percent_of_their_mean_size": 16.0}, "HSE06 against r²SCAN+rVV10": {"on_each_member's_sign": {"agree": 3, "disagree": 0}, "on_each_pair's_order": {"agree": 3, "disagree": 0}, "mean_difference": 0.233, "mean_absolute_difference_as_percent_of_the_mean_size": 2.9, "mean_absolute_difference_in_changes_between_members_as_percent_of_their_mean_size": 8.0}}}, {"quantity": "the wurtzite phase's C33, in GPa", "methods_and_checks": ["DFT, for one domain at 0 K, from structures that the learned potential PET-MAD proposed. Each functional has its own relaxations. Against measurements, the stiffness of stress-free cells in r²SCAN+rVV10 had errors of −16 to +14% (19 values) in AlN and its alloys."], "members": [{"member": "Ta", "r²SCAN+rVV10": 328.0, "r²SCAN": 329.0, "PBEsol": 300.0, "LDA": 312.0, "HSE06": 324.0}, {"member": "V", "r²SCAN+rVV10": 340.0, "r²SCAN": 340.0, "PBEsol": 311.0, "LDA": 324.0, "HSE06": 338.0}, {"member": "P", "r²SCAN+rVV10": 363.0, "r²SCAN": 362.0, "PBEsol": 333.0, "LDA": 349.0, "HSE06": 359.0}], "agreement": {"margin": 1.5, "all methods": {"on_each_member's_sign": {"agree": 3, "disagree": 0}, "on_each_pair's_order": {"agree": 3, "disagree": 0}}, "r²SCAN against r²SCAN+rVV10": {"on_each_member's_sign": {"agree": 3, "disagree": 0}, "on_each_pair's_order": {"agree": 3, "disagree": 0}, "mean_difference": 0.0, "mean_absolute_difference_as_percent_of_the_mean_size": 0.2, "mean_absolute_difference_in_changes_between_members_as_percent_of_their_mean_size": 5.7}, "PBEsol against r²SCAN+rVV10": {"on_each_member's_sign": {"agree": 3, "disagree": 0}, "on_each_pair's_order": {"agree": 3, "disagree": 0}, "mean_difference": -29.0, "mean_absolute_difference_as_percent_of_the_mean_size": 8.4, "mean_absolute_difference_in_changes_between_members_as_percent_of_their_mean_size": 5.7}, "LDA against r²SCAN+rVV10": {"on_each_member's_sign": {"agree": 3, "disagree": 0}, "on_each_pair's_order": {"agree": 3, "disagree": 0}, "mean_difference": -15.3, "mean_absolute_difference_as_percent_of_the_mean_size": 4.5, "mean_absolute_difference_in_changes_between_members_as_percent_of_their_mean_size": 5.7}, "HSE06 against r²SCAN+rVV10": {"on_each_member's_sign": {"agree": 3, "disagree": 0}, "on_each_pair's_order": {"agree": 3, "disagree": 0}, "mean_difference": -3.33, "mean_absolute_difference_as_percent_of_the_mean_size": 1.0, "mean_absolute_difference_in_changes_between_members_as_percent_of_their_mean_size": 5.7}}}]}